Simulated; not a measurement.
{"formula": "Ni2B", "space_group": "I4/mcm", "property": "relaxed structure and ground state", "method": {"name": "PBE", "program": "VASP 6.6.1", "in_general": "The crystal is relaxed with density functional theory in VASP, a plane-wave PAW code, using PBE, a GGA functional, with spin. DFT starts from a learned potential's guess (PET-MAD or PET-OMat) where that lies near the starting structure, and from the starting structure too where the guess goes far. A few collinear magnetic orders are tried wherever a moment survives, and the relaxation keeps the starting symmetry unless such an order lowers it. All this is at 0 K, for perfectly ordered crystals, without zero-point energy, spin–orbit coupling, a Hubbard U or long-range dispersion forces. VASP gives the energies, forces and stresses, and our own optimiser moves the atoms and the cell, with the stress corrected for the finite cutoff."}, "structure": {"cell": {"a": 4.976, "c": 4.269}, "sites": [["Ni", "8h", 0.1697, 0.6697, 0], ["B", "4a", 0, 0, 0.25]], "relaxed_in": "PBE", "starting_structure": "a measured one from the Crystallography Open Database", "before_relaxation": {"space_group": "I4/mcm", "cell": {"a": 4.991, "c": 4.247}, "sites": [["Ni", "8h", 0.1677, 0.6677, 0], ["B", "4a", 0, 0, 0.25]]}}, "values": {"volume_Å3_per_atom": 8.81, "density_g_per_cm3": 8.05, "formation_energy_eV_per_atom": -0.287, "band_gap_eV": 0.0, "magnetic_order": "none"}, "measured": ["Measured at an unlisted temperature: a = 4.991 Å and c = 4.247 Å (Havinga et al., Journal of the Less Common Metals, 1972; COD 1511265). The relaxed volume is 0.1% smaller. In the measured cell, the relaxed fractional coordinates put every atom within 0.02 Å of its measured place."], "notes_on_the_results": {"notes": ["Relaxed Ni₂B: space group I4/mcm, 6 atoms in the primitive cell, 8.81 Å³ per atom, 8.05 g/cm³", "Neighbours: Ni has 4 B at 2.13 Å and 11 Ni at 2.39 to 2.72 Å. B has 8 Ni at 2.13 Å and 2 B at 2.13 Å.", "Formation energy: −0.287 eV per atom, from ferromagnetic fcc Ni (space group Fm-3m) and α-rhombohedral B (space group R-3m).", "Magnetism: no moments. No lower state came from starting with parallel spins.", "Band gap (PBE): none, so it is a metal. The density of states at the Fermi level, averaged over about 0.1 eV, is 0.63 per eV per atom."]}, "run_times": {"this_calculation": ["VASP, PBE single point, 4 runs (6 atoms): from 17 s (8×8×8 k-mesh, light settings) to 33 s (8×8×8 k-mesh, spin-polarised, light settings) on 16 vCPUs, summing to 94 s.", "The learned potential PET-OMat, finite-difference Hessian to precondition DFT's relaxation, 2 runs (6 atoms): 10 to 12 s each on 4 vCPUs (AMD EPYC).", "VASP, PBE relaxation, 2 runs (6 atoms, 2 steps): 36 s (360 k-points) and 50 s (864 k-points) on 16 vCPUs (AMD EPYC).", "VASP, PBE single point with band energies (6 atoms, 768 k-points, bands at 216 k-points): 58 s on 16 vCPUs (AMD EPYC).", "Together these used 65 vCPU-minutes."]}}